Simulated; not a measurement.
{"fragment": "CH3", "formula": "CH3", "covered_by": "Cl*, 8 in the cell, or 7.2 a nm²", "face": "Mo(321)", "about": "Part of a network of reactions for the thermal atomic layer deposition of Mo on itself. The slab was cut from the crystal at rev-vdW-DF2's lattice (a = 3.149 Å), and is 8.2 Å thick, with its lowest 45% of atoms held. It has narrow (110) terraces, between close-packed steps. In rev-vdW-DF2's tests of this slab with Cl, CO and an adatom, a finer k-mesh than the energies' moved an energy of adsorption by up to 0.02 eV (0.9%), a wider cell (where the site was the same) by 0.010 eV (0.5%), and more held layers by 0.007 eV (0.4%), where the percentages are of those energies' mean size.", "method": "Plane-wave PAW DFT in our DFT code. rev-vdW-DF2 made the structures and vibrations, from starts that learned potentials proposed, and r²SCAN+rVV10, optB88-vdW and RPBE are single points on those structures. optB88-vdW is close kin to rev-vdW-DF2, so their agreement shows little. RPBE has no dispersion, so it binds large fragments too weakly, to the slab and to each other. A star marks what is adsorbed. Energies are electronic, with no zero-point energy unless they say so. PET-MAD ran with D3 dispersion. The slab is Mo66, with its lowest 30 atoms held, in a cell of 1.11 nm² by 25 Å, with a dipole correction. Its k-mesh is 2×2 shifted for structures and 3×3 for energies, which are extrapolated from a Gaussian smearing of 0.2 eV. Each energy had a search for lower electronic states. rev-vdW-DF2's also tested for a magnet, and the other methods have spin only where it found one. In a bond or a structure the slab's atoms are marked (s) and the layer's (l), and z is from the slab's highest atom under the layer alone. Atoms count as bonded within 1.22 times the sum of their covalent radii plus 0.1 Å, and hollows of different stacking aren't told apart. Wavenumbers are with the slab held still, so by the reduced mass the stretch of a bond to one of its atoms is too low, by up to about half where that atom is much the lighter. The layer is held still too, so the stretch of a heavy atom's bond to one of its light atoms can be several times too low. The layer's copies are spectators, and whatever the equation names is added to them. Every structure has that same count, which stay whole on the slab but are arranged anew, and its energy is taken against the layer alone, as its own search arranged it, which needn't be the lowest way. What is added can squeeze the spectators into the rest of a small cell, which can cost more than on a wide face at this coverage. Only a metal atom that is added, bare or in a complex, may bond to spectators, and not if one of its ligands is their like. Any other bond to one counts as another species, and so as another step. Whether such a layer would form, or last at a process's temperature, isn't tested here.", "the_layer_alone_in_rev-vdW-DF2": {"copies_by_their_bonds": {"Cl to 2 Mo": 5, "Cl to 3 Mo": 3}}, "known_errors": ["Against 9 binding energies of H, O and small molecules on Ru, Rh and Ir, derived from measurements, the mean absolute error was 0.33 eV (29% of the mean size) in rev-vdW-DF2, 0.49 (43%) in r²SCAN+rVV10, 0.33 (29%) in optB88-vdW and 0.29 (25%) in RPBE. In rev-vdW-DF2, all of them were too strong. RPBE's error is mostly that of NH₃ and two alkanes, which it binds too weakly or not at all. In rev-vdW-DF2, 7 differences between them of over 0.2 eV (0.61 on average) were 25% off, and 100% had the right sign. So rev-vdW-DF2 missed our pass mark (0.2 eV and 25%, with differences under 50% off and 85% right in sign). Trends between faces are barely tested. No measured case had a halogen, a precursor or a large ligand, or was on Mo or a compound.", "That check is of clean faces. Among spectators only two values were checked, water's binding among O on Ru and CO's barrier to burning among O on Rh (with 0.44 of a layer, against the measured 0.5), and the mean absolute error was 0.18 eV (20% of the mean size) in rev-vdW-DF2, 0.33 (37%) in r²SCAN+rVV10, 0.18 (21%) in optB88-vdW and 0.27 (30%) in RPBE. These are too few for a pass.", "A lower arrangement may exist. A fragment that is no step's reactant has seldom had such a start.", "Of 161 random states and tops on covered faces, a search twice as long from another seed found one lower by over 0.1 eV for 29 (18%), by 1.12 eV at most, and only a higher one for 25. It found one for 1 of the 2 that had none.", "In 14 random cases with no spin in the narrower cells, VASP's r²SCAN+rVV10 gave the saddles' heights over their two ends within 0.008 eV of this program's on average (1.0% of their mean size), and 0.04 eV at worst."], "search": "The learned potential PET-MAD relaxed 68 starts, and then 32 changes to the lowest. One more had DFT's state on the clean face, held while the spectators settled. Some were set aside, as it bonded to a spectator (11 starts). Another learned potential relaxed the lowest again. DFT relaxed 6 of the proposed structures.", "reaction": "CH3(g) → CH3*", "its_energy_eV": {"covered": {"rev-vdW-DF2": -2.36, "r²SCAN+rVV10": -2.34, "optB88-vdW": -2.29, "RPBE": -1.62, "range": "0.74 eV, 34% of their mean size (0.07 eV without RPBE)", "signs": "agree"}, "clean": {"rev-vdW-DF2": -2.82, "r²SCAN+rVV10": -2.82, "optB88-vdW": -2.76, "RPBE": -2.34}}, "rise_from_the_clean_face_eV": {"rev-vdW-DF2": 0.45, "r²SCAN+rVV10": 0.48, "optB88-vdW": 0.47, "RPBE": 0.72, "range": "0.27 eV, 51% of their mean size (0.03 eV without RPBE)", "signs": "agree"}, "in_rev-vdW-DF2": {"bonded": "C to 2 Mo", "bonded_on_the_clean_face": "C to 2 Mo", "bonds_to_the_slab_Å": {"C1–Mo(s)": [2.29, 2.33]}, "own_bonds_Å": {"C1–H2": 1.11, "C1–H3": 1.1, "C1–H4": 1.11}, "bader_charge_e": -0.39, "bader_charges_e": {"C1": -0.47, "H2": 0.02, "H3": 0.04, "H4": 0.02}, "work_function_eV": {"the_layer_alone": 5.08, "with_it": 5.0}, "wavenumbers_cm-1": "179 277 365 393 491 640 1172 1335 1366 2827 2900 3006", "to_the_nearest_spectators_Å": ["H2–Cl(l) 2.98", "C1–Cl(l) 3.11", "C1–Cl(l) 3.12"], "structure_Å": "C1 0.00 0.00 1.81; H2 -1.08 0.12 2.01; H3 0.55 0.59 2.56; H4 0.17 -1.08 2.01; Mo(s) 1.22 -0.58 -0.04; Mo(s) -0.63 1.24 -0.05; Cl(l) -3.55 -0.95 0.72; Cl(l) 3.03 -0.67 1.63; Cl(l) -0.91 2.98 1.66"}, "run_times": ["a search for a fragment's layers with the learned potential PET-MAD (84 atoms): 1,745 s on 16 vCPUs (AMD EPYC).", "anneals by molecular dynamics, and relaxations with a learned potential, and not DFT (74 atoms): 164 s on one shared H100.", "relaxations with a learned potential, and not DFT, 2 runs (74 to 78 atoms): 1 s each on one shared H100.", "rev-vdW-DF2 relaxation of a slab in our DFT code, 10 runs (74 to 78 atoms): 88 to 314 s each on 16 vCPUs (AMD EPYC, Intel Xeon).", "rev-vdW-DF2 single point on a slab in our DFT code, with a search for lower electronic states, 3 runs (74 to 78 atoms): 23 to 521 s each on 16 vCPUs (AMD EPYC, Intel Xeon).", "a search for a fragment's poses with the learned potential PET-MAD (70 atoms): 120 s on 16 vCPUs (Intel Xeon).", "a search for a fragment's poses among spectators with the learned potential PET-MAD (78 atoms): 128 s on 16 vCPUs (AMD EPYC).", "a search for spectators' places around a held fragment with the learned potential PET-MAD (78 atoms): 64 s on 16 vCPUs (AMD EPYC).", "r²SCAN+rVV10 single point on a slab in our DFT code, with a search for lower electronic states, 2 runs (74 to 78 atoms): 199 to 201 s each on 16 vCPUs (AMD EPYC, Intel Xeon).", "optB88-vdW single point on a slab in our DFT code, with a search for lower electronic states, 2 runs (74 to 78 atoms): 68 to 78 s each on 16 vCPUs (AMD EPYC).", "RPBE single point on a slab in our DFT code, with a search for lower electronic states, 2 runs (74 to 78 atoms): 65 to 151 s each on 16 vCPUs (AMD EPYC, Intel Xeon).", "rev-vdW-DF2 force constants of an adsorbate by finite differences in our DFT code (78 atoms): 462 s on 16 vCPUs (AMD EPYC)."]}